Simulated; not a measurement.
{"material": "amorphous SiO₂/largely crystalline HfO₂ with an oxide layer of 75% Rb and 25% Ge", "family": "dipole layers between amorphous silica and largely crystalline hafnia", "design": {"dopant": "Rb", "codopant": "Ge", "share": 25}, "added_cations_1e14_per_cm2": {"Ge": 1.81, "Rb": 5.44}, "method": "Learned potentials made this structure. NEP89 quenched the two films, and PET-MAD relaxed them, and then, with every mass set to 25 u, melted the middle of the stack at 5000 K, held it at 3200 K for 4.5 ps, cooled it to 1400 K in 9 ps and then to 100 K, and relaxed it. r²SCAN at 500 eV (PAW, Γ point, dipole correction) then relaxed it for up to 12 steps, towards 0.12 eV/Å. Atoms tagged 0 stayed where the potentials put them, and those tagged 2 moved as one body. The undoped stacks' and crystalline oxides' values were calculated beforehand in the DFT code, with the same PAW files. A threshold shift is the vacuum step of a blank, which is the same stack with a layer of HfO₂, less this stack's.", "check_against_measurements": "This method missed its check: for six elements, differences between mean shifts were 0.32 V off, where 0.25 was allowed and predicting no change gives 0.44. That supports a large change's direction, and not its size. The other quantities are unchecked. No measured shift was compared for Ge. No measured shift was compared for Rb.", "limits": "There is no silicon channel, gate metal or fixed charge, and the layer was put at the interface by hand. The potentials have no explicit long-range electrostatics. PET-MAD's energies favour large dipoles more than r²SCAN's do, so it probably exaggerates differences between layers. The slab's free faces can set its gap. The melt's height is fixed by an assumed volume for each oxide, which the added thickness mostly repeats.", "note": "This is one small glass. Its step scatters from glass to glass by 0.6 to 1.2 V, depending on the layer, so only the mean of many is a prediction. A state's shares are as the DFT code divides it among the atoms, and another division would give other shares.", "zero_of_the_shifts": "The blank only adds HfO₂ to HfO₂, which should shift nothing, yet its vacuum step lies 0.26 ± 0.05 V from that of the stack with no layer, for an unknown cause. So the zero of these shifts is unsure by about that much, and those from the blank were mostly more negative than the measured ones.", "threshold_shift_of_all_cells_V": {"mean": -1.638, "standard_error": 0.102, "cells": 123, "mean_from_the_stack_with_no_layer": -1.373}, "r2SCAN": {"vacuum_step_hafnia_less_silica_eV": -1.312, "slab_gap_eV": 4.274, "highest_filled_state_shares": {"Si": 0.03, "O": 0.94, "Hf": 0.02, "Rb": 0.02, "Ge": 0.0}, "lowest_empty_state_shares": {"Si": 0.03, "O": 0.53, "Hf": 0.26, "Rb": 0.14, "Ge": 0.03}, "threshold_shift_V": -0.294, "largest_force_left_eV_per_angstrom": 0.225, "dopants": {"Ge": {"effective_coordination_number": 3.96, "oxygen_bond_angstrom": 1.754, "share_of_its_oxygens_on_Si": 0.25, "share_of_its_oxygens_on_Hf": 0.75}, "Rb": {"effective_coordination_number": 5.26, "oxygen_bond_angstrom": 2.941, "share_of_its_oxygens_on_Si": 0.7, "share_of_its_oxygens_on_Hf": 0.35}}, "Si_O_Si_bridges": 45, "oxygens_on_one_Si": 7, "O_O_bonds": 0}, "structure_from_the_learned_potentials": {"cell_angstrom": [10.5, 10.5, 30.0], "elements": "Si Si O O Si O O Si O Si Si Si O O O O Si Si O O O O Si O O O O O Si O Si O O O O O Si O Si O Si O O O O O O O O O Si O Si Si Si Si O Si O O O O O Si Si O O O O O O Si O Hf O Hf O O O O O O O O O Hf O Hf Hf O O O O O O Hf Hf O Hf Hf O O O O O O Hf Hf O Hf Hf Hf O O Hf O Hf O O Hf O Hf O O Hf Hf O Hf O O O O O O Hf O O O O Hf O Hf O O Rb Rb Ge O O Rb O Rb O O O Ge Rb O Rb", "tags": "011000010001101000101101010110100101011010111000000101110001111011010101222121111121211212211212111121122221112122212222222212112221112211221111111111111111111", "positions_angstrom": [[4.136, 7.156, 6.607], [7.354, 9.493, 12.872], [7.147, 1.739, 10.594], [8.192, 3.64, 8.925], [0.783, 10.255, 6.259], [3.46, 0.611, 9.291], [5.888, 6.121, 8.825], [3.832, 6.416, 11.851], [10.328, 5.417, 8.203], [1.398, 2.364, 6.752], [1.23, 7.497, 6.178], [6.105, 6.725, 13.898], [8.044, 8.954, 11.456], [1.045, 3.868, 6.328], [2.739, 2.592, 10.602], [9.166, 0.664, 9.124], [3.33, 0.616, 7.683], [4.938, 7.411, 9.222], [4.71, 6.222, 13.183], [4.761, 0.127, 7.144], [6.446, 0.376, 12.549], [7.264, 5.665, 13.55], [5.347, 4.935, 7.803], [4.228, 0.766, 11.6], [4.253, 4.158, 8.712], [8.406, 9.727, 14.014], [7.31, 9.97, 7.36], [1.38, 6.958, 10.149], [9.234, 7.901, 11.171], [4.71, 5.647, 6.487], [8.181, 3.015, 10.414], [0.608, 2.029, 8.133], [0.932, 1.259, 5.623], [1.067, 0.811, 10.507], [3.703, 7.352, 8.165], [3.499, 5.004, 11.152], [5.804, 9.42, 7.428], [5.217, 3.032, 11.166], [8.544, 5.13, 12.678], [8.168, 1.87, 6.978], [10.482, 1.534, 9.564], [9.794, 10.191, 6.855], [0.703, 0.293, 17.003], [6.35, 8.241, 13.329], [2.53, 9.513, 11.108], [0.265, 6.257, 5.734], [1.03, 7.616, 7.807], [5.348, 8.243, 6.36], [2.071, 10.156, 7.277], [5.714, 8.797, 8.932], [7.937, 3.423, 7.351], [9.762, 2.584, 10.598], [8.584, 0.428, 7.602], [2.756, 0.76, 10.695], [3.941, 3.647, 10.319], [1.657, 8.171, 11.251], [6.418, 3.913, 7.175], [10.377, 4.962, 6.641], [2.784, 7.264, 5.75], [4.56, 7.375, 10.779], [0.142, 8.557, 11.744], [7.917, 4.145, 11.526], [9.634, 4.458, 13.589], [0.256, 6.779, 8.972], [5.736, 1.452, 11.458], [9.084, 6.518, 11.981], [2.973, 2.084, 7.054], [9.432, 7.513, 9.595], [0.846, 8.879, 5.407], [2.48, 7.218, 12.357], [8.918, 4.305, 6.396], [1.766, 0.376, 15.785], [3.503, 0.336, 24.528], [10.123, 7.334, 23.065], [5.989, 2.085, 22.765], [8.526, 5.407, 20.478], [5.987, 5.584, 22.772], [1.918, 7.465, 20.849], [2.009, 8.788, 18.648], [7.384, 0.39, 20.996], [4.635, 3.984, 20.904], [9.967, 9.018, 18.931], [0.738, 9.082, 22.773], [9.924, 3.822, 20.883], [0.736, 5.585, 22.778], [0.585, 7.279, 19.397], [4.503, 9.445, 18.716], [2.21, 2.085, 24.157], [6.115, 0.308, 19.432], [8.752, 3.833, 24.534], [8.712, 2.09, 22.569], [10.274, 2.075, 19.037], [9.942, 0.252, 20.84], [3.465, 2.092, 22.573], [7.123, 9.055, 19.203], [10.123, 3.834, 23.062], [3.42, 2.184, 20.331], [1.832, 5.751, 18.962], [0.72, 3.952, 19.152], [8.648, 1.976, 20.36], [5.988, 9.083, 22.77], [9.573, 7.325, 20.888], [7.455, 3.592, 20.418], [3.464, 9.082, 22.576], [3.501, 3.834, 24.531], [8.71, 5.583, 22.577], [2.209, 5.583, 24.162], [3.362, 9.043, 20.488], [3.549, 7.42, 16.696], [8.567, 9.203, 20.481], [2.209, 9.083, 24.16], [0.626, 0.247, 18.985], [8.752, 0.337, 24.524], [8.75, 7.334, 24.535], [7.458, 9.083, 24.158], [9.842, 5.61, 18.946], [10.126, 0.335, 23.056], [6.31, 3.833, 24.583], [3.46, 5.583, 22.575], [7.46, 2.085, 24.154], [3.5, 7.333, 24.53], [4.876, 0.335, 23.059], [6.313, 0.336, 24.583], [1.06, 3.833, 24.589], [3.262, 5.673, 20.459], [7.458, 5.583, 24.16], [4.373, 5.482, 18.762], [5.91, 4.134, 19.179], [1.063, 0.335, 24.583], [1.06, 7.336, 24.593], [6.31, 7.335, 24.586], [0.665, 3.97, 17.044], [4.623, 0.254, 20.955], [4.474, 7.382, 20.907], [4.872, 3.834, 23.058], [8.712, 9.08, 22.575], [6.045, 4.309, 17.202], [5.04, 2.127, 19.141], [0.738, 2.086, 22.77], [4.873, 7.332, 23.059], [1.356, 10.14, 14.461], [4.633, 5.644, 16.742], [6.951, 5.87, 19.51], [2.438, 2.648, 18.398], [10.037, 1.158, 13.105], [3.914, 9.49, 13.696], [3.37, 8.919, 17.474], [2.225, 0.446, 20.166], [7.634, 1.395, 18.686], [0.145, 7.701, 14.456], [5.885, 6.68, 15.481], [1.796, 3.996, 13.257], [3.21, 10.26, 16.372], [2.15, 3.813, 20.618], [3.297, 4.39, 16.0], [2.202, 3.231, 16.728], [8.557, 3.941, 16.164], [2.106, 1.976, 15.486], [7.967, 9.121, 16.624]]}, "structure_after_r2SCAN": {"cell_angstrom": [10.5, 10.5, 30.0], "elements": "Si Si O O Si O O Si O Si Si Si O O O O Si Si O O O O Si O O O O O Si O Si O O O O O Si O Si O Si O O O O O O O O O Si O Si Si Si Si O Si O O O O O Si Si O O O O O O Si O Hf O Hf O O O O O O O O O Hf O Hf Hf O O O O O O Hf Hf O Hf Hf O O O O O O Hf Hf O Hf Hf Hf O O Hf O Hf O O Hf O Hf O O Hf Hf O Hf O O O O O O Hf O O O O Hf O Hf O O Rb Rb Ge O O Rb O Rb O O O Ge Rb O Rb", "tags": "011000010001101000101101010110100101011010111000000101110001111011010101222121111121211212211212111121122221112122212222222212112221112211221111111111111111111", "positions_angstrom": [[4.136, 7.156, 6.607], [7.215, 9.487, 12.83], [7.108, 1.81, 10.59], [8.192, 3.64, 8.925], [0.783, 10.255, 6.259], [3.46, 0.611, 9.291], [5.888, 6.121, 8.825], [3.752, 6.397, 11.808], [10.328, 5.417, 8.203], [1.398, 2.364, 6.752], [1.23, 7.497, 6.178], [5.936, 6.883, 13.75], [8.085, 8.979, 11.503], [1.045, 3.868, 6.328], [2.702, 2.593, 10.54], [9.166, 0.664, 9.124], [3.33, 0.616, 7.683], [4.938, 7.411, 9.222], [4.669, 6.102, 13.082], [4.761, 0.127, 7.144], [6.438, 0.451, 12.518], [7.179, 5.863, 13.598], [5.347, 4.935, 7.803], [4.187, 0.804, 11.612], [4.253, 4.158, 8.712], [8.097, 9.619, 14.13], [7.31, 9.97, 7.36], [1.382, 6.982, 10.15], [9.244, 7.887, 11.223], [4.71, 5.647, 6.487], [8.146, 3.078, 10.428], [0.608, 2.029, 8.133], [0.932, 1.259, 5.623], [1.042, 0.83, 10.508], [3.703, 7.352, 8.165], [3.37, 5.008, 11.088], [5.804, 9.42, 7.428], [5.158, 3.07, 11.163], [8.404, 5.184, 12.737], [8.168, 1.87, 6.978], [10.46, 1.557, 9.575], [9.794, 10.191, 6.855], [0.532, 1.475, 17.088], [6.074, 8.314, 12.972], [2.5, 9.544, 11.134], [0.265, 6.257, 5.734], [1.03, 7.616, 7.807], [5.348, 8.243, 6.36], [2.071, 10.156, 7.277], [5.714, 8.797, 8.932], [7.937, 3.423, 7.351], [9.728, 2.618, 10.614], [8.584, 0.428, 7.602], [2.726, 0.777, 10.684], [3.89, 3.665, 10.294], [1.648, 8.188, 11.263], [6.418, 3.913, 7.175], [10.377, 4.962, 6.641], [2.784, 7.264, 5.75], [4.494, 7.357, 10.748], [0.144, 8.545, 11.798], [7.827, 4.228, 11.513], [9.343, 4.351, 13.68], [0.256, 6.779, 8.972], [5.688, 1.501, 11.439], [9.093, 6.499, 12.032], [2.973, 2.084, 7.054], [9.441, 7.5, 9.64], [0.846, 8.879, 5.407], [2.459, 7.244, 12.368], [8.918, 4.305, 6.396], [1.574, 1.476, 15.842], [3.215, 1.753, 24.637], [9.835, 8.751, 23.174], [5.701, 3.502, 22.874], [8.258, 6.869, 20.567], [5.699, 7.0, 22.881], [1.644, 8.862, 21.004], [1.976, 9.909, 18.69], [7.126, 1.826, 21.052], [4.357, 5.302, 21.043], [9.904, 10.498, 19.121], [0.45, 10.499, 22.881], [9.654, 5.262, 20.952], [0.447, 7.002, 22.887], [0.396, 8.694, 19.522], [4.328, 10.854, 18.85], [1.922, 3.502, 24.266], [5.82, 1.786, 19.531], [8.463, 5.25, 24.642], [8.424, 3.506, 22.678], [9.784, 3.52, 19.05], [9.668, 1.77, 20.944], [3.177, 3.508, 22.682], [7.067, 10.723, 19.095], [9.834, 5.251, 23.17], [3.062, 3.508, 20.477], [1.606, 7.114, 19.066], [0.408, 5.378, 19.204], [8.324, 3.495, 20.546], [5.7, 10.5, 22.878], [9.267, 8.768, 20.969], [7.15, 5.124, 20.85], [3.175, 10.499, 22.685], [3.213, 5.251, 24.64], [8.421, 7.0, 22.685], [1.921, 7.0, 24.27], [3.109, 10.397, 20.586], [3.929, 8.707, 16.83], [8.39, 10.691, 20.543], [1.921, 10.5, 24.269], [0.39, 1.836, 19.039], [8.464, 1.754, 24.632], [8.462, 8.751, 24.644], [7.17, 10.499, 24.266], [9.614, 7.052, 19.036], [9.838, 1.751, 23.165], [6.022, 5.25, 24.691], [3.172, 7.0, 22.684], [7.172, 3.502, 24.262], [3.212, 8.75, 24.638], [4.588, 1.752, 23.167], [6.024, 1.753, 24.691], [0.772, 5.249, 24.697], [3.066, 6.986, 20.53], [7.17, 7.0, 24.268], [4.159, 6.61, 18.878], [5.751, 5.282, 19.342], [0.775, 1.752, 24.692], [0.772, 8.753, 24.701], [6.022, 8.752, 24.694], [0.368, 5.263, 17.107], [4.369, 1.646, 21.059], [4.228, 8.744, 20.98], [4.584, 5.251, 23.166], [8.424, 10.497, 22.683], [5.891, 5.446, 17.352], [4.532, 3.47, 19.187], [0.45, 3.503, 22.878], [4.585, 8.749, 23.168], [1.145, 11.21, 14.533], [4.433, 6.646, 16.854], [6.766, 7.156, 19.424], [1.872, 3.667, 18.509], [9.332, 1.504, 13.328], [3.739, 9.793, 13.909], [3.346, 10.13, 17.582], [1.92, 1.727, 20.324], [7.029, 3.353, 18.962], [0.09, 8.508, 14.658], [5.592, 7.217, 15.268], [1.394, 3.878, 12.856], [3.031, 11.35, 16.374], [1.861, 5.155, 20.633], [3.019, 5.458, 16.256], [1.816, 4.336, 16.816], [8.27, 4.369, 16.346], [1.855, 3.094, 15.576], [7.278, 8.929, 16.962]]}, "run_times": ["melt and quench of 2 cells with the learned potential PET-MAD, 64 runs (159 atoms): 2,054 to 6,371 s each on 4 vCPUs (AMD EPYC, Intel Xeon).", "r²SCAN relaxation, 125 runs (159 atoms): 105 to 773 s each on 16 vCPUs (AMD EPYC, Intel Xeon).", "HSE06 single point, 4 runs (159 atoms): 440 to 1,208 s each on 16 vCPUs (AMD EPYC, Intel Xeon)."]}